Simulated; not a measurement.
{"formula": "LaRu2In2B", "space_group": "P4/mmm", "property": "Mössbauer parameters", "of": {"nucleus": "99Ru"}, "method": {"name": "r²SCAN", "program": "dft", "known_error": "In our tests its isomer shifts missed 11 measured ones by 0.06 mm/s on average, of a range of 1.9."}, "notes": ["The parameters are for atoms at rest. Velocities are for the γ ray of 89.4 keV. The coupling is eQVzz, for the excited level's tabulated quadrupole moment Q of +231 mb (Stone, IAEA, INDC(NDS)-0833, 2021).", "The isomer shift is against Ru metal, from the density at the nucleus by a straight line that is fitted to the measured shifts of 11 sites. Four of those are complex ions, which we calculated in salts of our own choice. We haven't compared this nucleus's calculated couplings with measured ones.", "Spin–orbit coupling is left out, which can move the gradients at and beside In. In our tests it moved some heavy elements' by next to nothing, and Bi's in Bi₂Se₃ by over half."], "values": {"sites": {"Ru": {"isomer_shift_mm_per_s": -0.46, "quadrupole_coupling_mm_per_s": -0.52, "Vzz_1e21_V_per_m2": -6.74, "asymmetry": 0.38, "Vzz_axis": "at right angles to c (towards a neighbouring B)"}}}, "structure": {"cell": {"a": 4.307, "c": 6.056}, "sites": [["La", "1a", 0, 0, 0], ["Ru", "2e", 0, 0.5, 0.5], ["In", "2h", 0.5, 0.5, 0.2343], ["B", "1b", 0, 0, 0.5]], "relaxed_in": "r²SCAN", "starting_structure": "a calculated one from the Alexandria database"}, "ground_state": {"method": "r²SCAN", "program": "dft", "energy_above_hull_meV_per_atom": 37, "magnetic_order": "none"}, "notes_on_the_results": {"notes": ["By Löwdin's projections, Ru's d orbitals hold 7.39 electrons, and dxy + dx²−y² − (dxz + dyz)/2 − dz² is +0.27, with z along the axis of Vzz. These counts move charge from anions to cations, so they compare only between sites with like neighbours, and to about 0.03 electron. A positive imbalance makes Vzz more positive, but uneven p orbitals, which aren't counted, often outweigh it."]}, "run_times": {"this_property": ["r²SCAN single point with electric field gradients (6 atoms, 3,528 k-points): 13 s on 16 vCPUs (AMD EPYC).", "r²SCAN single point with electric field gradients (6 atoms, 1,694 k-points): 26 s on 4 vCPUs (AMD EPYC).", "r²SCAN single point (6 atoms, 768 k-points): 20 s on 4 vCPUs (AMD EPYC).", "Together these used 6.5 vCPU-minutes."]}}